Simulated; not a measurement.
{"formula": "Ca2AuAl", "space_group": "Amm2", "property": "optical response and colour of a metal", "method": {"name": "r²SCAN", "program": "dft", "known_error": "In our tests on 21 metals, its reflectance near 633 nm missed the measured one by 4 percentage points in the median, but by 19 to 28 in copper, TiN and AuAl₂, and in an earlier test by 38 in VN."}, "notes": ["The spectrum is that of independent particles, without local fields or spin–orbit coupling. The free electrons' damping isn't calculated, but taken as 0.1 eV. The transitions between bands are smeared by 0.1 eV, and their lifetimes, which would smooth peaks and dips, are left out.", "A reflectance is a flat surface's at normal incidence, and the colour is that of its mirror reflection in daylight. They and ε are means over polarisations. The film is free-standing and has that mean ε, and the sunlight is AM1.5G. The sphere is far smaller than the wavelength, and a value for a range is a mean over photon energy.", "r²SCAN puts the filled d bands of Au too high, so any transitions from them begin too low, in a true metal by some tenths of an eV.", "The lowest plasmon is taken as the first energy at which ε₁ rises through zero with an ε₂ under 2, or under 5 if that zero is sharp. The strongest peak of energy loss can lie far higher. Over 8 eV ε₁ often grazes zero, so the plasmon can be many eV wide, and another zero could have counted. Its energy hasn't been tested against measurement."], "values": {"unscreened_plasma_energy_of_free_electrons_eV": 4.78, "least_unscreened_plasma_energy_over_polarisations_eV": 3.27, "polarisation_of_plasmon_and_onset": "along a", "lowest_plasmon_eV": 10.1, "interband_onset_eV": null, "reflectance_percent": {"450 nm": 50, "550 nm": 63, "633 nm": 66, "650 nm": 67}, "permittivity_at_633_nm": {"ε1": -7.6, "ε2": 9.6}, "interband_ε2": {"0.5 eV": 46, "0.75 eV": 41, "1 eV": 25, "1.25 eV": 15, "1.5 eV": 12, "2 eV": 9.1, "3 eV": 4.7, "5 eV": 4.2}, "plasmonic_quality_−ε1/ε2_at_633_nm": 0.79, "colour_CIELAB": {"L*": 83, "a*": 0, "b*": 11, "C*": 11}, "sunlight_absorbed_by_an_opaque_piece_percent": 32, "daylight_through_a_10_nm_film_percent": 47, "width_of_hyperbolic_range_eV": 0.0, "absorption_of_a_small_sphere_in_water_um2_per_um3": {"400 to 700 nm": 42, "700 to 1350 nm": 5.2}, "mean_interband_ε2_from_800_to_2500_nm": 26}, "structure": {"cell": {"a": 4.437, "b": 4.381, "c": 11.039}, "sites": [["Ca", "2a", 0, 0, 0], ["Ca", "2b", 0.5, 0, 0.2933], ["Au", "2a", 0, 0, 0.7077], ["Al", "2b", 0.5, 0, 0.5891]], "relaxed_in": "r²SCAN", "starting_structure": "a calculated one from the Alexandria database"}, "ground_state": {"method": "r²SCAN", "program": "dft", "energy_above_hull_meV_per_atom": 64, "magnetic_order": "none"}, "notes_on_the_results": {"notes": ["The free electrons' plasma energy is 4.78 eV (5.8 along a, 4.9 along b and 3.3 along c). The plasmon is given for light polarised along a, where the crystal conducts best. That polarisation's ε₁ first rises through zero at 3.83 eV, but with an ε₂ of 2.8 that is too damped to count as a plasmon. With such a loss a zero counts only if its width is under a fifth of its energy, and this one's width is 1.35 eV. The lowest zero that is sharp, or has little loss, is the plasmon at 10.10 eV.", "Up to 8 eV, the mean ε₂ of the transitions between bands has a local peak of 5.7 at 5.4 eV. For light polarised along a, the ε₂ of the transitions between bands is already over 1 at 0.3 eV, the lowest energy that is looked at, so no onset is given. A clear window, in which it stays under 1 just above the plasmon, is looked for only where the plasmon lies under 5 eV.", "At 633 nm, by axis, ε is −12 + 6.5i along a, −5.6 + 4.9i along b and −5.7 + 18i along c. Depending on the polarisation, it reflects 77% along a, 63% along b and 59% along c, a contrast of 19 points by the unrounded values.", "Between 0.5 and 5 eV, a small sphere of it in water absorbs with its most prominent peak at 3.69 eV, where its cross-section for each volume is 86 μm² per μm³ and ε is −3.2 + 2.9i for the polarisation that absorbs most. The sphere's plasmon needs ε₁ near −3.5 and a small ε₂.", "From 3.72 eV to 4.32 eV, ε₁ is negative for one polarisation and positive for another, and that is the widest of several such stretches. But to count as hyperbolic it has to be larger in size than ε₂ in both, and no such range is 0.05 eV wide. Within that stretch it comes nearest at 4.04 eV, where ε is 0.41 + 3.6i along a, 1.3 + 2.3i along b and −1.2 + 2.1i along c."]}, "run_times": {"this_property": ["r²SCAN single point with independent-particle optics (4 atoms, 560 k-points, 140-point k-mesh for the optics, 64 bands, k·p interpolation between the k-points): 48 s on 4 vCPUs (AMD EPYC)."]}}